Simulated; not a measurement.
{"material": "amorphous Ni₄₀W₃₀B₂₀P₁₀", "nominal_atomic_percent": {"B": 20.0, "Ni": 40.0, "P": 10.0, "W": 30.0}, "how_its_cells_were_made": "The learned potential PET-MAD-S 1.6 cooled 6 melts of about 100 atoms (starting temperature 4000 to 4400 K) at 110 to 120 K/ps, with its pressure corrected to DFT's, to 45% of their starting temperature, and then to 300 K in a few ps. VASP, in r²SCAN at one k-point, without spin, then relaxed each glass's atoms and volume at 0 K. So fast a quench leaves more disorder than a real glass has, and the composition may really crystallise or unmix.", "cell": "Number 4 of 6. One cell's values scatter about the glass's.", "atoms_in_the_cell": {"B": 20, "Ni": 40, "P": 10, "W": 30}, "structure": {"method": "A learned potential's quench, relaxed in r²SCAN by VASP.", "cubic_cell_side_angstrom": 10.512, "positions_angstrom": {"B": [[0.97, 4.04, 2.67], [9.06, 2.98, 4.01], [1.66, 4.57, 7.23], [7.02, 6.94, 0.27], [5.09, 4.99, 8.95], [0.58, 1.27, 2.17], [5.95, 8.99, 3.84], [10.33, 8.05, 8.29], [2.85, 9.76, 3.24], [6.48, 5.39, 4.88], [9.35, 5.56, 6.15], [3.74, 7.4, 6.41], [4.19, 8.7, 3.61], [1.35, 9.49, 5.92], [2.0, 6.48, 4.47], [7.15, 7.61, 8.91], [5.95, 4.11, 7.67], [7.8, 9.2, 6.05], [4.51, 8.36, 7.72], [4.26, 5.77, 2.15]], "Ni": [[6.96, 7.56, 5.0], [4.94, 8.94, 5.71], [6.91, 9.04, 10.44], [3.09, 8.86, 8.94], [0.45, 5.88, 3.17], [5.08, 4.21, 5.85], [0.46, 2.52, 3.82], [2.89, 0.2, 5.32], [9.1, 1.14, 4.88], [7.56, 2.66, 0.38], [6.5, 9.07, 7.65], [6.84, 0.74, 9.01], [8.25, 0.58, 6.91], [5.6, 3.11, 9.52], [1.88, 2.7, 1.35], [2.59, 1.3, 3.14], [3.04, 5.51, 5.96], [3.65, 3.67, 7.88], [7.66, 3.65, 2.61], [9.85, 9.32, 6.31], [4.69, 0.12, 3.61], [0.31, 7.78, 4.62], [8.77, 4.96, 4.37], [4.49, 0.07, 7.88], [5.46, 4.25, 3.36], [6.98, 6.07, 3.07], [7.52, 4.84, 6.47], [8.39, 5.5, 1.22], [1.52, 5.23, 1.16], [7.51, 2.82, 7.83], [0.72, 5.34, 5.56], [2.66, 8.37, 4.84], [6.75, 0.16, 4.94], [6.8, 10.02, 2.29], [6.3, 1.75, 2.94], [0.01, 8.17, 2.05], [7.99, 7.93, 1.82], [9.37, 3.49, 9.23], [4.59, 1.75, 5.88], [4.49, 10.33, 1.19]], "P": [[3.56, 8.47, 0.5], [9.07, 6.93, 3.39], [10.47, 9.24, 0.12], [7.98, 0.45, 0.39], [4.25, 2.52, 3.94], [2.82, 1.42, 7.39], [10.21, 5.3, 10.5], [5.1, 1.0, 10.07], [9.81, 1.58, 8.14], [6.24, 1.15, 6.97]], "W": [[2.86, 4.58, 3.44], [2.81, 1.47, 9.81], [8.45, 7.33, 7.15], [10.39, 1.26, 10.49], [5.67, 6.47, 7.1], [5.39, 7.74, 1.89], [1.84, 10.2, 1.12], [2.54, 7.43, 2.42], [9.11, 7.36, 10.08], [8.91, 9.72, 8.84], [4.51, 2.47, 1.4], [3.56, 4.48, 0.09], [1.38, 3.78, 9.4], [7.42, 5.26, 9.09], [1.4, 7.34, 10.18], [8.63, 9.25, 3.92], [8.83, 1.2, 2.49], [9.82, 3.37, 6.35], [10.34, 5.68, 8.09], [0.67, 1.1, 6.13], [0.6, 10.19, 3.8], [5.98, 4.97, 0.89], [4.63, 6.59, 4.32], [3.04, 6.12, 8.4], [2.35, 3.05, 5.67], [5.08, 7.14, 9.66], [1.06, 10.05, 8.25], [1.48, 7.6, 6.97], [9.88, 3.39, 1.46], [7.1, 2.82, 5.07]]}}, "density": {"method": "The volume that VASP's r²SCAN gave after the learned potential's quench.", "known_error": "Against 31 measured amorphous metals it was 3% high on average, and its root-mean-square error in a change was 9%.", "g_per_cm3": 12.0}, "resistivity": {"method": "Calculated by the Kubo–Greenwood formula, in r²SCAN without spin, by our plane-wave PAW DFT code, at 500 eV on a shifted 3×3×3 mesh. The formula's delta function is broadened to a half-width of 0.1 eV at 1/e of its height. The conductivity is averaged over the axes. The structure is VASP's relaxed one, with no thermal motion, so the temperature enters only by the Fermi function. Spin–orbit coupling, localisation beyond the cell, and a real sample's impurities, voids and surfaces are left out.", "known_error": "It narrowly missed our bar on 93 measured amorphous metals with under 40% of Mn, Fe and Co. It was about 10% low on average, and the root-mean-square error of the logarithm was 26% (32% among films), against 53% for one constant. By a split made afterwards, the 71 that are based on transition metals give 21% against 28%, with 83% of clearly different pairs in the right order, where our bar is 85%. All ten that measure over 300 µΩ cm came out at 0.4 to 0.7 of that. Only one of the 93 held nitrogen, and none was a boride or phosphide of an early transition metal.", "at_300_k_microohm_cm": 179.0, "at_other_broadenings_microohm_cm": {"0.05 eV": 181.0, "0.2 eV": 181.0, "0.4 eV": 172.0}, "notes_on_the_results": {"cautions": ["Among the checked alloys that were calculated at 100 to 200 µΩ cm, one constant did as well as this method (22%), so a small difference from another such alloy may not be real."]}}, "density_of_states": {"method": "Our sums over the same levels, in r²SCAN without spin, by our plane-wave PAW DFT code, each broadened by exp(−x²/s²) with s = 0.15 eV, and counting both spins.", "known_error": "It wasn't checked against measurements. A measured Sommerfeld coefficient is larger than the bare one, by the electrons' coupling to vibrations and spins.", "at_the_fermi_level_per_ev_and_atom": 0.56}, "run_times": ["r²SCAN ground state and Kubo–Greenwood sums in our DFT code (100 atoms): 190 s on 16 vCPUs (AMD EPYC)."]}